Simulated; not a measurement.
{"formula": "Ba2LaInTe5", "space_group": "Cmc2_1", "property": "surface energy and band edges", "of": {"face": "(1 0 0)", "termination": "half a plane of Ba2LaInTe5, with Ba2LaInTe5 at 2.32 Å beneath it as cut"}, "method": {"name": "r²SCAN+rVV10 on a slab", "program": "dft", "known_error": "In our r²SCAN tests on ten faces, ionisation energies were 0.8 eV too low on average and up to 1.7 (MgO and ZnO), and seven faces' affinities 0.4 eV off on average and up to 1.2; the surface energy is untested."}, "notes": ["The band edges are the crystal's own, and leave out the face's states in the gap.", "The cut leaves half of one plane on each side, and a face that ends in a whole plane can have very different values.", "The cut breaks 8.2 Ba–Te (3.47 to 3.69 Å), 2.7 La–Te (3.17 to 3.27 Å) and 1.4 In–Te (2.85 Å) bonds per nm², for the two new faces together.", "The slab is bare and stoichiometric. A learned potential (PET-OMat) chose its cut and starting positions, from which r²SCAN+rVV10 relaxed it, with its middle held. A reconstruction may have been missed.", "The remaining notes are on the crystal's structure and ground state.", "Without spin–orbit coupling, a narrow gap in r²SCAN+rVV10 of a compound of Sb, Te, Hg or Tl can be too wide as well as too narrow.", "With spin–orbit coupling a gap in r²SCAN+rVV10 is usually too narrow, so it needn't be nearer the real one than the gap without."], "values": {"surface_energy_J_per_m2": 0.71, "ionisation_energy_eV": 4.8, "electron_affinity_eV": 3.8, "gap_at_face_eV": 0.83, "filled_surface_states_above_valence_top_eV": 0.16, "tensile_surface_stress_averaged_over_directions_N_per_m": 0.3, "outer_atoms_move_out_from_slab_middle_A": {"Ba": -0.24, "La": -0.3, "In": -0.4, "Te": {"least": -0.05, "greatest": 0.39}}}, "structure": {"cell": {"a": 4.631, "b": 20.497, "c": 14.202}, "sites": [["Ba", "4a", 0, 0.1173, 0], ["Ba", "4a", 0, 0.1267, 0.3629], ["La", "4a", 0, 0.2083, 0.664], ["In", "4a", 0, 0.4439, 0.2479], ["Te", "4a", 0, 0.0449, 0.6323], ["Te", "4a", 0, 0.2929, 0.0118], ["Te", "4a", 0, 0.3129, 0.3241], ["Te", "4a", 0, 0.3604, 0.6796], ["Te", "4a", 0, 0.496, 0.9203]], "relaxed_in": "r²SCAN+rVV10", "starting_structure": "a calculated one from the Alexandria database", "slab": {"atoms": 144, "thickness_A": 18.5, "surface_cell": {"a": 14.2, "b": 20.5, "gamma": 90.0}}}, "ground_state": {"method": "r²SCAN+rVV10", "program": "dft", "energy_above_hull_meV_per_atom": 0, "magnetic_order": "none"}, "notes_on_the_results": {"notes": ["HSE06 wasn't run on this slab, and so gives no band edges, but it gives the crystal a gap of 1.33 eV.", "The values leave out spin–orbit coupling, which takes the crystal's gap from 1.00 to 0.79 eV, and can move both band edges.", "Another cut of this face gives 0.74 J/m²."]}, "run_times": {"this_property": ["The learned potential PET-OMat, first guess at the structure, which DFT may not use (18 atoms): 9 s on 4 vCPUs (AMD EPYC).", "The learned potential PET-OMat, screening and relaxations of candidate slabs, 4 runs (at most 128 atoms): from 78 s (1 face) to 9.2 min (15 faces) on 16 vCPUs (AMD EPYC), summing to 14 min.", "r²SCAN+rVV10 relaxation in a fixed cell, 8 runs (cell with vacuum): from 26 s (18 atoms, 10 k-points, 6 steps) to 9.1 min (144 atoms, 4 k-points, 12 steps) on 16 vCPUs, summing to 29 min.", "r²SCAN+rVV10 single point, 4 runs (18 atoms, cell with vacuum): from 35 s (8 k-points) to 1.9 min (14 k-points) on 4 vCPUs, summing to 4.5 min.", "r²SCAN+rVV10 single point, 19 runs: from 18 s (18 atoms, 60 k-points) to 3.9 min (108 atoms, 8 k-points, cell with vacuum) on 16 vCPUs, summing to 28 min.", "r²SCAN+rVV10 single point (108 atoms, 24 k-points, cell with vacuum): 13 min on 32 vCPUs (Intel Xeon).", "r²SCAN+rVV10 single point with band energies, 4 runs (cell with vacuum): from 68 s (36 atoms, 14 k-points, bands at 18 k-points) to 12 min (144 atoms, 4 k-points, bands at 9 k-points) on 16 vCPUs (AMD EPYC), summing to 26 min.", "r²SCAN+rVV10 single point with band energies, 2 runs (18 atoms, bands at 1 k-point): 25 s (24 k-points) and 43 s (40 k-points) on 4 vCPUs (AMD EPYC).", "HSE06 single point with band energies (18 atoms, 24 k-points, bands at 1 k-point): 50 s on 32 vCPUs (Intel Xeon).", "HSE06 single point, 2 runs (18 atoms, 8 k-points, cell with vacuum): 61 to 72 s each on 16 vCPUs (AMD EPYC).", "Together these used 34 vCPU-hours.", "These runs were for 8 cuts of its faces together."]}}